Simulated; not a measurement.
{"formula": "Rb3Mo2Cl9", "space_group": "P6_3/mmc", "property": "refractive index and optical absorption", "method": {"name": "r²SCAN+U+rVV10 by independent particles, moved to HSE06's gap, without excitons, local fields, phonons or spin–orbit coupling", "program": "dft", "known_error": "We have no test on magnets, and in our tests on 54 other crystals with direct gaps over 1.2 eV, it missed the refractive index measured below the gap by 3% on average."}, "notes": ["In a magnet one shift for all transitions is crude, and those within an ion's own shell, which colour many such crystals, are missing. Its magnetic order, with its orbitals, has less symmetry than the given structure, and so adds to any difference between polarisations. Domains, or warmth, would average that part out.", "The onsets share the error of HSE06's gap. In our one test on a magnet of a 4d or 5d metal HSE06's gap was about 2 eV wider than the measured one, and in 44 magnetic insulators of 3d metals it missed by 0.7 eV on average.", "The remaining notes are on the crystal's structure and ground state.", "r²SCAN+U+rVV10 can choose the wrong magnetic order, or give one to a crystal that really has none."], "caution": "Some of these results are doubtful; see the notes after them.", "values": {"refractive_index_at_long_wavelengths": 1.85, "electronic_permittivity": 3.42, "refractive_index_at_589_nm": 1.9, "refractive_index_at_589_nm_by_polarisation": {"across c": 1.88, "along c": 1.92}, "birefringence_at_long_wavelengths": 0.029, "birefringence_at_589_nm": 0.037, "abbe_number": 24, "onset_of_direct_absorption_at_1_per_μm_eV": 3.9, "onset_above_band_gap_eV": 0.39, "onset_of_direct_absorption_at_10_per_μm_eV": 4.38, "direct_absorption_at_589_nm_per_μm": 0, "efficiency_of_an_ideal_solar_cell_0.5_μm_thick_by_direct_absorption_percent": 0.1}, "structure": {"cell": {"a": 7.033, "c": 17.808}, "sites": [["Rb", "2b", 0, 0, 0.25], ["Rb", "4f", "1/3", "2/3", 0.0692], ["Mo", "4f", "1/3", "2/3", 0.6617], ["Cl", "6h", 0.5024, 1.0048, 0.25], ["Cl", "12k", 0.1689, 0.3378, 0.5875]], "relaxed_in": "r²SCAN+U+rVV10 (U = 2.7 eV on Mo)", "starting_structure": "a measured one from the Crystallography Open Database"}, "ground_state": {"method": "r²SCAN+U+rVV10", "program": "dft", "energy_above_hull_meV_per_atom": 0, "magnetic_order": "antiferromagnetic"}, "notes_on_the_results": {"notes": ["Every transition is moved up by 0.06 eV, which makes the least direct gap 3.62 eV, as in HSE06. The band gap in HSE06 is 3.51 eV, and without phonons nothing is absorbed between the two.", "The transition across r²SCAN+U+rVV10's least direct gap is forbidden or nearly so: its Kane energy 2|p|²/m is under 0.01 eV. The first transition at that point whose mean Kane energy is 1 eV or more lies 1.41 eV higher.", "Some polarisation reaches 1 per μm at 3.88 eV, and at 4.01 eV all of them do, a spread of 0.14 eV. By axis, it is first reached at 3.97 eV across c and 3.88 eV along c.", "Up to 11 eV, the mean ε₂, smoothed, has peaks of 1.0 at 4.5 eV, 4.3 at 6.2 eV, 2.8 at 7.4 eV and 3.3 at 9.3 eV.", "The order of its spins splits polarisations that the given structure makes alike, so the spread of the onsets is unsure, and the birefringence may owe something to that order.", "The remaining notes are on the crystal's structure and ground state.", "The gap in r²SCAN+U+rVV10 may be too narrow, but a U on Mo or W can also open a gap in a crystal that is really a metal.", "A U works against bonds between atoms of Mo or W, and favours moments in their place: in our tests with r²SCAN, it removed the pairs of MoO₂'s measured structure, and took the real La₂Mo₂O₇ from 9 to 67 meV per atom above the hull. Here such atoms have moments and lie near enough to bond, so those moments, the structure and any gap may be false, and the crystal may seem more stable than it is."]}, "run_times": {"this_property": ["HSE06 single point with band energies (56 atoms, 4 k-points, bands at 3 k-points, spin-polarised): 1.9 min on 32 vCPUs (AMD EPYC).", "PBEsol+U single point (56 atoms, 2 k-points, spin-polarised): 29 s on 4 vCPUs (AMD EPYC).", "HSE06 single point (56 atoms, 4 k-points, spin-polarised): 11 min on 32 vCPUs (AMD EPYC).", "r²SCAN+U+rVV10 single point with independent-particle optics (56 atoms, 36 k-points, 311 empty bands, spin-polarised): 66 min on 32 vCPUs (AMD EPYC).", "r²SCAN+U+rVV10 single point with independent-particle optics (56 atoms, 36 k-points, 1 k-point for the optics, 172 empty bands, spin-polarised): 2.9 min on 16 vCPUs (AMD EPYC).", "Together these used 43 vCPU-hours."]}}